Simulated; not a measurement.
{"formula": "ScGeTe3", "space_group": "P2_1/m", "property": "relaxed structure and formation energy", "method": {"name": "r²SCAN+rVV10", "program": "dft", "known_error": "On layered crystals in our tests, it missed measured formation enthalpies by 0.08 eV per atom and volumes by 1.9% on average. Its competing phases and elements may have used any of our builds. Put on one zero, their energies agreed within 0.13 meV per atom in nine of ten, but about one magnetic run in fifty ended in another state."}, "notes": ["The values with spin–orbit coupling rest on a further run, with no atom moved. All the others leave it out.", "The hull is built from a list of measured and predicted phases of these elements, in the same method. Most of those were relaxed by a learned potential and then loosely by DFT, which in a few left the potential's cell as it was.", "In our tests the cohesive energies of 22 transition metals missed by 0.4 eV per atom on average, and a compound carries its elements' errors in proportion.", "The states at the Fermi level are averaged over about 0.1 eV.", "A label such as Te1 counts that element's sites, in the structure's order.", "The formation energy is relative to hcp Sc (ferromagnetic in r²SCAN+rVV10, unlike the real metal; the moments lower that metal by about 40 meV per Sc atom), diamond Ge and trigonal Te.", "Our list of phases has no other structure of this formula, so none was compared."], "structure": {"cell": {"a": 7.314, "b": 3.952, "c": 10.271, "beta": 92.07}, "sites": [["Sc", "2e", 0.0723, 0.25, 0.3333], ["Ge", "2e", 0.4134, 0.25, 0.7159], ["Te", "2e", 0.0941, 0.25, 0.8391], ["Te", "2e", 0.392, 0.25, 0.1613], ["Te", "2e", 0.7524, 0.25, 0.4933]], "relaxed_in": "r²SCAN+rVV10", "before_relaxation": {"source": "a calculated one from the Alexandria database", "space_group": "P2_1/m", "cell": {"a": 7.393, "b": 3.963, "c": 10.605, "beta": 94.01}, "sites": [["Sc", "2e", 0.0639, 0.25, 0.3376], ["Ge", "2e", 0.4295, 0.25, 0.7107], ["Te", "2e", 0.1109, 0.25, 0.8301], ["Te", "2e", 0.3686, 0.25, 0.1669], ["Te", "2e", 0.7522, 0.25, 0.4933]]}}, "values": {"formation_energy_eV_per_atom": -0.677, "energy_above_hull_meV_per_atom": 72, "cohesive_energy_eV_per_atom": 3.83, "band_gap_eV": 0.0, "states_at_fermi_level_per_eV_per_atom": 0.37, "unenhanced_sommerfeld_coefficient_mJ_per_K2_per_mol_of_atoms": 0.87, "density_g_per_cm3": 5.6, "volume_Å3_per_atom": 29.67, "magnetic_order": "none", "formation_energy_with_spin_orbit_eV_per_atom": -0.677, "band_gap_with_spin_orbit_eV": 0.0, "states_at_fermi_level_with_spin_orbit_per_eV_per_atom": 0.36, "dimensions_of_bonding": 2, "is_polar": false, "nearest_neighbours_Å": {"Ge–Te": 2.7, "Sc–Te": 2.89}, "neighbours": {"Sc": "6 Te at 2.89 to 2.98 Å [ScTe₆ octahedron, angles 85 to 94°]", "Ge": "6 Te (3 at 2.70 to 2.72 and 3 at 3.13 to 3.43 Å)", "Te1": "1 Ge at 2.70 Å and 2 Sc at 2.89 Å", "Te2": "2 Ge at 2.72 Å and 1 Sc at 2.98 Å", "Te3": "3 Sc (1 at 2.91 and 2 at 2.93 Å) and 3 Ge (2 at 3.13 and 1 at 3.43 Å)"}, "shortest_distances_of_other_pairs_Å": {"Sc–Sc": 3.95, "Ge–Ge": 3.95}, "lowest_mixture_of_other_formulas": [{"formula": "Sc2Te3", "space_group": "Fddd", "share_of_atoms": 0.5, "formation_energy_eV_per_atom": -1.442, "structure_is_from": "the Materials Project"}, {"formula": "GeTe", "space_group": "R-3m", "share_of_atoms": 0.4, "formation_energy_eV_per_atom": -0.069, "structure_is_from": "Alexandria"}, {"formula": "Te", "share_of_atoms": 0.1}], "energy_above_that_mixture_meV_per_atom": 72}, "notes_on_the_results": {"notes": ["DFT reaches this structure both by itself and after a learned potential has taken the relaxation's first steps. No distortion of lower symmetry was looked for, except any that an order of spins or orbitals brings, so the crystal may be unstable against one.", "Through its 6 Te, Sc shares edges with 4 Sc and 5 Ge, and corners with 3 Ge. Through its 6 Te, Ge shares edges with 5 Sc and 4 Ge, and corners with 3 Sc.", "The strongest bonds, judged by their lengths, form layers, and the shortest contact between those is Te–Te at 3.90 Å.", "No lower state came from starting with parallel or opposed spins."]}, "run_times": {"relaxation_and_ground_state": ["The learned potential PET-MAD, first guess at the structure, which DFT may not use (10 atoms): 11 s on 4 vCPUs (Intel Xeon).", "r²SCAN+rVV10 single point, 11 runs: from 10 s (10 atoms, 120 k-points, light settings) to 97 s (20 atoms, 60 k-points, spin-polarised, light settings) on 4 vCPUs, summing to 5.2 min.", "r²SCAN+rVV10 single point (20 atoms, 60 k-points, spin-polarised, light settings): 4 s on one H100 GPU.", "r²SCAN+rVV10 single point (20 atoms, 60 k-points, spin-polarised, light settings): 15 s on 16 vCPUs (AMD EPYC).", "r²SCAN+rVV10 relaxation (10 atoms, 120 k-points, 11 steps): 69 s on 4 vCPUs (Intel Xeon 6975P-C).", "r²SCAN+rVV10 relaxation (10 atoms, 48 k-points, 6 steps): 8 s on 16 vCPUs (AMD EPYC).", "r²SCAN+rVV10 relaxation (10 atoms, 320 k-points, 5 steps): 4 s on one H100 GPU.", "r²SCAN+rVV10 single point with band energies (10 atoms, 150 k-points, bands at 232 k-points): 3 s on one H100 GPU.", "r²SCAN+rVV10 single point with density of states (10 atoms, 72 k-points, 576-point k-mesh for the density of states): 3 s on one H100 GPU.", "r²SCAN+rVV10+SOC single point with density of states (10 atoms, 72 k-points, 576-point k-mesh for the density of states): 4 s on one H100 GPU.", "Together these used 32 vCPU-minutes and 18 s of an H100."]}}